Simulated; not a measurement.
{"formula": "Ta2Ge", "space_group": "Pnma", "property": "electric field gradients and quadrupole couplings", "method": {"name": "r²SCAN", "program": "dft", "known_error": "In our tests on 74 crystals, 83 quadrupole couplings of various elements lay typically 10% from the measured ones, and within 25% four times in five, though small ones can be far off."}, "notes": ["The gradients are for atoms at rest. Vzz is the tensor's principal value of largest size. A coupling is the size of eQVzz/h, for the isotope's tabulated quadrupole moment Q (Stone, IAEA, INDC(NDS)-0833, 2021). A site's number counts its element's sites in the structure's order.", "Spin–orbit coupling is left out, which can move the gradients at and beside Ta. In our tests it moved some heavy elements' by next to nothing, and Bi's in Bi₂Se₃ by over half."], "caution": "Some of these results are doubtful; see the notes after them.", "values": {"sites": {"Ta1": {"Vzz_1e21_V_per_m2": 8.59, "asymmetry": 0.8, "isotope": "181Ta", "quadrupole_coupling_size_MHz": 658, "highest_NQR_line_MHz": 132}, "Ta2": {"Vzz_1e21_V_per_m2": -14.8, "asymmetry": 0.63, "isotope": "181Ta", "quadrupole_coupling_size_MHz": 1131, "highest_NQR_line_MHz": 232}, "Ge": {"Vzz_1e21_V_per_m2": 5.24, "asymmetry": 0.91, "Vzz_axis": "at 79° to its shortest bond (to Ta)", "isotope": "73Ge", "quadrupole_coupling_size_MHz": 24.8, "highest_NQR_line_MHz": 3.84}}}, "structure": {"cell": {"a": 6.804, "b": 3.522, "c": 8.443}, "sites": [["Ta", "4c", 0.0444, 0.25, 0.169], ["Ta", "4c", 0.1393, 0.25, 0.563], ["Ge", "4c", 0.2493, 0.25, 0.8584]], "relaxed_in": "r²SCAN", "starting_structure": "a calculated one from the Open Quantum Materials Database"}, "ground_state": {"method": "r²SCAN", "program": "dft", "energy_above_hull_meV_per_atom": 6, "magnetic_order": "none"}, "notes_on_the_results": {"notes": ["By Löwdin's projections, Ge's p orbital along the axis of Vzz holds 1.05 electrons, and the two across it 1.06 each on average. These counts move charge from anions to cations, so they compare only between sites with like neighbours, and to about 0.03 electron. In our tests an imbalance of under 0.2 electron followed the gradient poorly.", "At Ta1 and Ta2, a coarser mesh of k-points may change the gradient by up to a quarter, or by 0.04 × 10²¹ V/m² where it is small.", "Where the asymmetry is near 1, Vzz's sign and axis say little."]}, "run_times": {"this_property": ["r²SCAN single point with electric field gradients (12 atoms, 910 k-points): 12 s on 16 vCPUs (AMD EPYC).", "r²SCAN single point with electric field gradients (12 atoms, 432 k-points): 21 s on 4 vCPUs (AMD EPYC).", "r²SCAN single point (12 atoms, 432 k-points): 36 s on 4 vCPUs (AMD EPYC).", "Together these used 7.0 vCPU-minutes."]}}